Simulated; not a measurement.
{"formula": "RbTlAg2Cl4", "space_group": "I222", "property": "band gap", "method": {"name": "HSE06, without phonons or spin–orbit coupling, but for the values that name the coupling", "program": "dft", "known_error": "In our tests on 80 compounds of Cu or Ag, HSE06 missed the measured gap by 0.35 eV on average, and was usually too narrow."}, "notes": ["HSE06's band edges were sought on its k-mesh, at points where the ground state's bands lie at or near their edges, and where its own levels pointed to a narrower gap. So a place that symmetry doesn't fix is usually taken from those bands, and is only rough.", "The change that spin–orbit coupling makes to the gap is from HSE06 made self-consistent with it.", "In our tests on five halides of Tl or Pb, HSE06's gap with the coupling was 0.4 to 1.0 eV narrower than the measured one.", "Coordinates of k are in the reciprocal axes of the conventional cell."], "values": {"band_gap_eV": 2.96, "gap_type": "indirect", "valence_top_at": "zone-boundary point k = (0, 0, 1)", "conduction_bottom_at": "Γ", "least_direct_gap_eV": 3.62, "least_direct_gap_at": "near k = (0, 0, 0.25)", "band_gap_with_spin_orbit_eV": 2.95, "least_direct_gap_with_spin_orbit_eV": 3.47}, "structure": {"cell": {"a": 7.51, "b": 7.612, "c": 7.687}, "sites": [["Rb", "2a", 0, 0, 0], ["Tl", "2c", 0, 0, 0.5], ["Ag", "4j", 0, 0.5, 0.1975], ["Cl", "8k", 0.2255, 0.2793, 0.7694]], "relaxed_in": "r²SCAN+rVV10", "starting_structure": "a calculated one from the Alexandria database"}, "ground_state": {"method": "r²SCAN+rVV10", "program": "dft", "energy_above_hull_meV_per_atom": 39, "band_gap_eV": 2.09, "band_gap_with_spin_orbit_eV": 2.08, "magnetic_order": "none"}, "run_times": {"this_property": ["HSE06 single point with band energies, 2 runs (8 atoms, bands at 2 k-points): 10 s (45 k-points) and 15 s (3×3×3 k-mesh) on 16 vCPUs.", "HSE06+SOC single point with band energies (8 atoms, 3×3×3 k-mesh, bands at 2 k-points): 2.5 min on 16 vCPUs (Intel Xeon).", "Together these used 47 vCPU-minutes."]}}